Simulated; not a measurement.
{"step": "AlH(CH3)2Cl* → AlH(CH3)2* + Cl*", "face": "Al₃Sc(111)", "about": "Part of a network of reactions for the thermal atomic layer deposition of Al3Sc on itself. The slab was cut from the crystal at rev-vdW-DF2's lattice (a = 4.094 Å), and is 7.3 Å thick, with its lowest 50% of atoms held and Al and Sc outermost. In rev-vdW-DF2 it had the lowest surface energy of 9 endings of 5 low-index faces that aren't polar, each in its smallest cell, at chemical potentials midway between those of the film's equilibria with its two neighbouring solids. In rev-vdW-DF2's tests of this slab with Cl, CO and an adatom, a finer k-mesh than the energies' moved an energy of adsorption by up to 0.03 eV (2.3%), a wider cell (where the site was the same) by 0.04 eV (2.8%), and more held layers by 0.11 eV (7.6%), where the percentages are of those energies' mean size.", "method": "Plane-wave PAW DFT in our DFT code. rev-vdW-DF2 made the structures and vibrations, from starts that learned potentials proposed, and r²SCAN+rVV10, optB88-vdW and RPBE are single points on those structures. optB88-vdW is close kin to rev-vdW-DF2, so their agreement shows little, and RPBE has no dispersion, so it binds large fragments too weakly. A star marks what is adsorbed. Each fragment is alone in its cell on a clean face, where a film that grows is crowded and rough. Energies are electronic, with no zero-point energy unless they say so. The slab is Al48Sc16, with its lowest 32 atoms held, in a cell of 1.16 nm² by 25 Å, with a dipole correction. Its k-mesh is 2×2 shifted for structures and 3×3 shifted for energies, which are extrapolated from a Gaussian smearing of 0.2 eV. Each energy had a search for lower electronic states. rev-vdW-DF2's also tested for a magnet, and the other methods have spin only where it found one. Wavenumbers are with the slab held still, so by the reduced mass the stretch of a bond to one of its atoms is too low, by up to about half where that atom is much the lighter. Reactants and products are each at their lowest found, and apart, from runs that aren't among those timed here. For a metal complex that any cycle doses, a whole silane, H2, O2, O3 and N2O, that is only among the forms in which it lands from the gas. Atoms count as bonded within 1.22 times the sum of their covalent radii plus 0.1 Å, and hollows of different stacking aren't told apart.", "search": "The learned potential PET-MAD began 18 scans and 40 guesses with the bonds half made, and refined the lowest, which it also tried at 24 other places. Another learned potential climbed from 32 copies of the lowest tops. DFT tried 3 of the lowest paths, and a lower one may exist. Moves between sites and conformers are taken to be faster than the step. One calculator jumped between all these structures, which is the likely cause of any warning on its trajectory's energy.", "known_errors": ["Against 15 barriers of small molecules on Ru, Rh, Ir and NiAl, derived from measurements (three are those of functionals that match molecular beams, one of them RPBE), the mean absolute error was 0.41 eV (46% of the mean size) in rev-vdW-DF2, 0.50 (55%) in r²SCAN+rVV10, 0.35 (39%) in optB88-vdW and 0.16 (18%) in RPBE. On average rev-vdW-DF2 put the 7 from the gas 0.56 eV (77%) too low, the 5 splittings on the surface 0.29 eV (31%) too low and the 3 recombinations 0.28 eV (22%) too high. In rev-vdW-DF2, 29 differences between them of over 0.2 eV (0.87 on average) were 58% off, and 86% had the right sign. So rev-vdW-DF2 missed our pass mark (0.2 eV and 25%, with differences under 50% off and 85% right in sign). RPBE met it. Trends between faces are barely tested. No measured case had a halogen, a precursor or a large ligand, or was on Mo or a silicide.", "In all 26 whole reactions that were checked against tabulated enthalpies (of metal halides, carbonyls and RuO₄), all four methods put the way from the gaseous precursor to the film too far uphill, by a mean 1.6 to 1.9 eV a molecule (47% to 57% of the mean size). Their spread doesn't show this error, and how it's shared among the steps is unknown.", "A random 162 steps were searched again on PET-MAD alone, about three times as hard and from another seed. In rev-vdW-DF2 its top was over 0.1 eV lower (about 14% of a typical barrier) in 24, and that much higher in 11. Only 10 of the lower ones were converged saddles that lead to the products, and those were at most 0.5 eV lower.", "As a test of the program alone, VASP made r²SCAN+rVV10 single points on the same structures for 1099 steps of smaller fragments without spin. Its barriers differed from our DFT code's by a mean 0.004 eV (0.6% of their mean size), and by at most 0.03."], "outcome": "On the lowest proposed path DFT found no saddle, and its start relaxed straight to the products. The top is no stationary point: DFT relaxed it with its reacting coordinates held where PET-MAD's path was highest, and with springs on any other bond within the adsorbate that was about to part.", "top_above_the_reactants_eV": {"optB88-vdW": 0.19, "RPBE": 0.27}, "reaction_energy_eV": {"rev-vdW-DF2": -0.1, "r²SCAN+rVV10": -0.14, "optB88-vdW": -0.01, "RPBE": 0.0, "range": "0.14 eV, of values near zero (0.13 eV without RPBE)", "signs": "too near zero to tell"}, "rates": {"about": "By transition-state theory, at kT/h over the highest in free energy of the top and the two sides, with no tunnelling, diffusion or count of equivalent paths. Where two fragments meet, a constant is per site, and is to be multiplied by both coverages. The adsorbate's atoms vibrate harmonically on a rigid slab, with imaginary modes and those under 50 cm⁻¹ raised to that, which understates the entropy of what is loosely bound.", "°C": [200, 300, 400], "forward": {"rev-vdW-DF2_zero_point_change_to_the_top_eV": -0.01, "rev-vdW-DF2_prefactor_over_the_top_at_300_°C_per_s": "5.6e+11", "log10_rate_constant_per_s": {"rev-vdW-DF2": [10.5, 10.7, 10.9], "r²SCAN+rVV10": [10.6, 10.8, 10.9], "optB88-vdW": [9.7, 10.1, 10.3], "RPBE": [8.9, 9.4, 9.8], "range": [1.7, 1.4, 1.1], "range_without_RPBE": [0.9, 0.7, 0.6]}}, "backward": {"rev-vdW-DF2_zero_point_change_to_the_top_eV": 0.02, "rev-vdW-DF2_prefactor_over_the_top_at_300_°C_per_s": "6.6e+11", "log10_rate_constant_per_s": {"rev-vdW-DF2": [9.3, 9.7, 10.0], "r²SCAN+rVV10": [8.9, 9.4, 9.7], "optB88-vdW": [9.4, 9.8, 10.1], "RPBE": [8.7, 9.2, 9.6], "range": [0.7, 0.6, 0.5], "range_without_RPBE": [0.5, 0.4, 0.4]}}}, "in_rev-vdW-DF2": {"apart": {"AlH(CH3)2Cl*": "Al to 1 Sc; Cl to 1 Sc; H to 1 Al and 1 Sc", "AlH(CH3)2*": "Al to 2 Al and 1 Sc; C to 1 Sc; H to 1 Al and 1 Sc", "Cl*": "Cl to 1 Al and 1 Sc"}, "along_the_path": {"top": {"eV_against_the_top_on_the_structures_mesh": 0.0, "parting_Al1–Cl10_Å": 2.72, "bonded": "Al to 2 Al and 1 Sc; Cl to 1 Al and 1 Sc; H to 1 Al and 1 Sc"}, "after": {"eV_against_the_top_on_the_structures_mesh": -0.18, "parting_Al1–Cl10_Å": 3.73, "bonded": "Al to 2 Al and 1 Sc; C to 1 Sc; Cl to 1 Al and 1 Sc; H to 1 Al and 1 Sc"}}, "at_the_top": {"bonds_to_the_slab_Å": {"Al1–Al(s)": [2.69, 2.92], "Al1–Sc(s)": [2.88], "Cl10–Sc(s)": [2.6], "Cl10–Al(s)": [2.79], "H11–Al(s)": [1.81], "H11–Sc(s)": [2.08]}, "own_bonds_Å": {"Al1–C2": 1.96, "Al1–C6": 2.0, "Al1–Cl10": 2.72, "Al1–H11": 1.9}, "bader_charge_e": -1.12, "bader_charges_e": {"Al1": 2.0, "C2": -0.71, "C6": -0.73, "Cl10": -0.79}, "work_function_eV": {"clean": 4.43, "with_it": 4.38}, "d_band_centre_of_the_bonded_atoms_when_clean_eV": 1.95, "largest_move_of_a_slab_atom_Å": 0.25, "wavenumbers_cm-1": "28 73 85 93 118 121 137 142 161 192 205 238 538 586 601 646 663 697 771 950 1139 1174 1213 1351 1393 1397 1400 2818 2926 2940 2997 2998 3016", "structure_Å": "Al1 0.00 0.00 2.13; C2 0.71 -1.33 3.39; H3 1.66 -1.77 3.06; H4 0.88 -0.85 4.37; H5 -0.01 -2.15 3.53; C6 -1.45 1.22 2.79; H7 -1.94 0.67 3.61; H8 -0.97 2.12 3.20; H9 -2.28 1.61 2.16; Cl10 2.39 1.28 2.07; H11 -1.30 -0.97 1.15; Sc(s) -1.82 0.69 0.01; Al(s) 0.98 0.73 -0.27; Al(s) -0.33 -1.84 -0.11; Sc(s) 3.86 0.76 -0.01"}}, "notes": ["Another path has a saddle in rev-vdW-DF2, at +0.33 eV from this top."], "run_times": ["a search for a fragment's poses with the learned potential PET-MAD (75 atoms): 581 s on 16 vCPUs (AMD EPYC).", "a search for a step's saddles with the learned potential PET-MAD (75 atoms): 1,905 s on 16 vCPUs (AMD EPYC).", "rev-vdW-DF2 search for a saddle and its ends in our DFT code, with the learned potential PET-MAD choosing the steps, 2 runs (75 atoms): 443 to 705 s each on 16 vCPUs (AMD EPYC, Intel Xeon).", "rev-vdW-DF2 relaxation of a slab in our DFT code (64 atoms): 17 s on 16 vCPUs (AMD EPYC).", "rev-vdW-DF2 single point on a slab in our DFT code, with a search for lower electronic states, 3 runs (64 to 75 atoms): 14 to 213 s each on 16 vCPUs (AMD EPYC).", "r²SCAN+rVV10 single point on a slab in our DFT code, with a search for lower electronic states, 2 runs (64 to 75 atoms): 59 to 112 s each on 16 vCPUs (AMD EPYC).", "optB88-vdW single point on a slab in our DFT code, with a search for lower electronic states, 2 runs (64 to 75 atoms): 23 to 55 s each on 16 vCPUs (AMD EPYC).", "RPBE single point on a slab in our DFT code, with a search for lower electronic states, 2 runs (64 to 75 atoms): 12 to 35 s each on 16 vCPUs (AMD EPYC).", "searches for saddles and their ends with a learned potential, and not DFT (75 atoms): 13 s on one shared H100.", "rev-vdW-DF2 force constants of an adsorbate by finite differences in our DFT code, 2 runs (75 atoms): 348 to 463 s each on 16 vCPUs (AMD EPYC)."]}